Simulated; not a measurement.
{"material": "amorphous B₆₅Ca₃₅ oxide", "family": "silicate glasses and oxynitrides", "design": {"base": "B", "second": "Ca", "second_percent": 35, "third": null, "third_percent": 0, "fourth": null, "fourth_percent": 0, "nitrogen": 0}, "nominal_atomic_percent": {"B": 27.96, "Ca": 15.05, "O": 56.99}, "method": "One cell of this glass, which learned potentials quenched from the melt and DFT then relaxed. One cell's values scatter about the glass's. Springs kept the hot anions from pairing. So fast a quench leaves more disorder than a real glass has, and the composition may really crystallise or unmix. VASP then calculated the cells in r²SCAN+rVV10 at one k-point, without spin. A cell counts as relaxed if no force is over 0.15 eV/Å. A learned potential proposes how the ions follow a strain or a field, and directions in which it slides are pinned. That can leave one cell's modulus a fifth too high. The moduli are Voigt's averages, an upper bound. Neighbours are counted within 1.32 times the cation's usual distance to its three nearest anions, and their means are over the cations. The mean bond length averages each kind of bond's median. The formation energy is from the elements' crystals and molecules, whose runs had their own cutoff and k-meshes, with no correction. The electrons' responses are plain r²SCAN's. The spectrum is of independent electrons on a finer mesh, with the empty bands raised by HSE06's shift. Tauc's line is fitted where α is 30,000 to 200,000 per cm, and no gap is given where it ends well below the cells' lowest transitions. The index is at 633 nm, from ε∞ in a finite field, with that spectrum's dispersion.", "check_against_measurements": {"summary": "Against measurements on dense films and bulk glasses of oxides and oxynitrides, this method's mean error, and its root-mean-square error in a change, were: density 1% low and 5% (45 cases); Young's modulus 18% low and 21% (29 cases); index 1% high and 3% (34 cases); dielectric constant κ 3% low and 37% (76 cases); Tauc gap 13% low and 23% (31 cases, and 1 with no value). Over amorphous materials of all sorts, they were 1% high and 2% for 50 bond lengths, and 1% high and 13% for 53 coordination numbers. No formation energy or thermal conductivity was compared.", "properties": {"density": {"bar": "met", "least_change_taken_as_resolved": "12%"}, "Young's modulus": {"bar": "missed, with an error in a change of 21% (23% among films), against a bar of 11% and 64% for predicting no change", "least_change_taken_as_resolved": "26%"}, "refractive index": {"bar": "missed, with an error in a change of 4.1% among films, against a bar of 3.5% and 19% for predicting no change", "least_change_taken_as_resolved": "7%"}, "dielectric constant κ": {"bar": "missed, with an error in a change of 37% (45% among films), against a bar of 15% and 90% for predicting no change", "least_change_taken_as_resolved": "57%"}, "Tauc gap": {"bar": "missed, with an error in a change of 23%, against a bar of 9% and 39% for predicting no change", "least_change_taken_as_resolved": "26%"}, "mean bond length": {"bar": "missed, with an error in a change of 2.7% among films, against a bar of 2% and 22% for predicting no change", "least_change_taken_as_resolved": "4%"}, "mean coordination number": {"bar": "missed, with an error in a change of 13% (15% among films), against a bar of 10% and 69% for predicting no change", "least_change_taken_as_resolved": "17%"}}}, "atoms_in_the_cell": {"B": 28, "Ca": 15, "O": 57}, "density_g_per_cm3": 2.664, "youngs_modulus_gpa": 63.77, "mean_coordination": 4.349, "mean_bond_length_angstrom": 1.922, "formation_energy_ev_per_atom": -2.875, "bulk_modulus_gpa": 61.429, "shear_modulus_gpa": 24.028, "failures": [], "structure_from_the_learned_potential": {"cubic_cell_side_angstrom": 10.451, "positions_angstrom": {"B": [[8.492, 9.761, 5.491], [9.347, 8.96, 7.677], [6.274, 6.428, 2.109], [2.118, 0.234, 0.158], [10.245, 4.791, 3.624], [1.865, 0.953, 8.526], [5.116, 1.128, 5.02], [5.822, 4.138, 5.423], [2.195, 5.739, 8.318], [7.066, 8.64, 9.208], [4.701, 8.304, 5.23], [5.333, 4.469, 3.0], [2.653, 0.963, 4.905], [6.406, 1.936, 9.553], [6.178, 4.508, 9.46], [4.535, 1.386, 0.202], [10.175, 1.34, 2.098], [7.722, 5.105, 6.259], [2.741, 8.558, 1.484], [9.042, 0.916, 7.174], [0.549, 7.246, 3.922], [1.213, 3.231, 1.176], [4.852, 8.35, 2.745], [8.702, 8.163, 0.635], [0.957, 2.837, 4.5], [10.064, 9.364, 2.589], [6.412, 9.803, 4.186], [0.398, 4.55, 9.745]], "Ca": [[7.099, 0.165, 1.422], [5.125, 6.616, 7.877], [9.371, 1.881, 9.697], [8.444, 5.067, 1.202], [8.147, 2.488, 4.57], [0.223, 3.614, 6.922], [4.774, 10.101, 7.563], [8.301, 7.133, 4.592], [3.028, 5.661, 4.87], [3.666, 5.509, 0.794], [8.746, 6.374, 8.304], [1.061, 7.707, 9.96], [1.774, 8.621, 6.687], [3.445, 2.215, 2.526], [3.837, 3.147, 7.603]], "O": [[2.614, 10.303, 8.271], [8.376, 0.568, 5.992], [10.327, 2.295, 4.988], [1.15, 0.838, 9.831], [4.01, 4.51, 3.026], [2.231, 2.29, 4.547], [0.883, 2.142, 1.981], [2.767, 6.94, 8.509], [3.954, 0.836, 4.311], [7.503, 8.634, 0.102], [6.814, 3.249, 9.612], [4.992, 1.606, 9.339], [7.266, 0.942, 9.694], [5.063, 1.588, 6.277], [1.542, 5.293, 9.566], [6.295, 0.854, 4.28], [7.013, 3.889, 6.128], [7.493, 6.734, 2.518], [2.46, 3.606, 1.048], [7.029, 6.267, 6.436], [5.314, 1.68, 1.241], [9.357, 7.067, 0.227], [2.38, 7.279, 1.336], [9.849, 4.478, 8.89], [6.982, 5.587, 9.554], [8.98, 1.608, 1.577], [2.049, 0.028, 5.535], [4.037, 7.957, 6.349], [9.169, 4.134, 3.216], [4.706, 4.584, 5.967], [3.767, 9.098, 2.145], [6.038, 4.993, 1.895], [4.445, 7.698, 4.032], [1.409, 7.15, 4.908], [6.09, 3.937, 4.043], [9.076, 2.187, 7.524], [5.7, 9.26, 5.358], [10.26, 6.174, 3.402], [10.375, 8.085, 8.073], [9.203, 9.115, 1.539], [8.009, 8.556, 8.214], [1.797, 2.144, 7.92], [7.863, 9.457, 4.307], [5.763, 8.607, 8.914], [5.967, 9.262, 2.945], [3.269, 0.917, 0.458], [0.981, 4.228, 4.144], [9.065, 5.148, 6.159], [1.872, 9.479, 0.755], [0.021, 0.191, 2.806], [9.587, 10.372, 7.954], [0.059, 8.456, 3.481], [5.195, 7.198, 1.853], [4.831, 4.615, 9.213], [9.166, 8.784, 6.143], [2.204, 4.953, 7.229], [0.154, 3.859, 0.5]]}}, "structure_relaxed_by_dft": {"cubic_cell_side_angstrom": 10.422, "positions_angstrom": {"B": [[8.48, 9.731, 5.464], [9.325, 8.935, 7.655], [6.252, 6.421, 2.077], [2.092, 0.228, 0.172], [10.212, 4.787, 3.618], [1.837, 0.954, 8.513], [5.118, 1.121, 4.999], [5.814, 4.103, 5.401], [2.207, 5.737, 8.302], [7.038, 8.626, 9.191], [4.704, 8.271, 5.222], [5.318, 4.442, 2.975], [2.651, 0.956, 4.9], [6.394, 1.923, 9.509], [6.164, 4.498, 9.432], [4.518, 1.381, 0.182], [10.131, 1.363, 2.122], [7.712, 5.087, 6.234], [2.689, 8.524, 1.517], [9.032, 0.924, 7.147], [0.567, 7.234, 3.916], [1.216, 3.23, 1.181], [4.825, 8.319, 2.736], [8.679, 8.13, 0.647], [0.96, 2.828, 4.478], [10.036, 9.352, 2.601], [6.402, 9.775, 4.162], [0.406, 4.553, 9.728]], "Ca": [[7.09, 0.162, 1.426], [5.115, 6.603, 7.865], [9.332, 1.9, 9.671], [8.419, 5.041, 1.189], [8.129, 2.466, 4.517], [0.235, 3.618, 6.894], [4.736, 10.069, 7.553], [8.277, 7.102, 4.574], [3.033, 5.632, 4.854], [3.643, 5.495, 0.776], [8.724, 6.357, 8.272], [1.049, 7.686, 9.94], [1.76, 8.592, 6.671], [3.44, 2.187, 2.513], [3.83, 3.14, 7.587]], "O": [[2.574, 10.26, 8.276], [8.354, 0.567, 5.97], [10.299, 2.286, 4.967], [1.126, 0.859, 9.829], [3.994, 4.501, 3.005], [2.238, 2.29, 4.542], [0.879, 2.152, 2.0], [2.777, 6.939, 8.506], [3.95, 0.823, 4.302], [7.482, 8.606, 0.112], [6.811, 3.238, 9.571], [4.978, 1.6, 9.286], [7.25, 0.923, 9.659], [5.06, 1.583, 6.259], [1.557, 5.285, 9.549], [6.291, 0.856, 4.246], [7.017, 3.867, 6.089], [7.47, 6.736, 2.49], [2.47, 3.575, 1.022], [7.008, 6.246, 6.417], [5.303, 1.695, 1.219], [9.332, 7.029, 0.232], [2.331, 7.242, 1.367], [9.834, 4.474, 8.863], [6.964, 5.584, 9.529], [8.933, 1.643, 1.599], [2.038, 0.028, 5.533], [4.029, 7.948, 6.344], [9.129, 4.134, 3.213], [4.704, 4.557, 5.954], [3.717, 9.066, 2.181], [6.027, 4.976, 1.874], [4.459, 7.645, 4.028], [1.431, 7.13, 4.899], [6.068, 3.891, 4.015], [9.065, 2.196, 7.501], [5.699, 9.238, 5.342], [10.231, 6.169, 3.399], [10.349, 8.049, 8.054], [9.192, 9.09, 1.539], [7.983, 8.547, 8.192], [1.785, 2.146, 7.904], [7.858, 9.424, 4.273], [5.732, 8.588, 8.899], [5.942, 9.235, 2.925], [3.267, 0.881, 0.446], [0.982, 4.22, 4.126], [9.057, 5.153, 6.131], [1.828, 9.451, 0.778], [10.414, 0.215, 2.831], [9.587, 10.35, 7.922], [0.08, 8.448, 3.484], [5.164, 7.183, 1.818], [4.814, 4.6, 9.185], [9.15, 8.75, 6.121], [2.205, 4.953, 7.208], [0.155, 3.872, 0.519]]}}, "run_times": ["melt and quench on the learned potential PET-MAD-S 1.6 (with VASP's single points, to correct its pressure), 6 runs (100 atoms): 5,615 to 8,321 s each on 4 vCPUs (AMD EPYC).", "r²SCAN+rVV10 relaxation in VASP, 6 runs (100 atoms): 204 to 2,622 s each on 16 vCPUs (AMD EPYC, Intel Xeon).", "r²SCAN response to a field in VASP, 4 runs (100 atoms): 659 to 1,983 s each on 16 vCPUs (AMD EPYC).", "r²SCAN+rVV10 force constants in VASP, 4 runs (100 atoms): 418 to 787 s each on 16 vCPUs (AMD EPYC, Intel Xeon).", "r²SCAN+rVV10 elastic constants in VASP, 6 runs (100 atoms): 694 to 1,130 s each on 16 vCPUs (AMD EPYC, Intel Xeon).", "HSE06 levels in VASP, 4 runs (100 atoms): 173 to 349 s each on 16 vCPUs (AMD EPYC, Intel Xeon).", "r²SCAN optical spectrum in VASP, 4 runs (100 atoms): 239 to 1,322 s each on 16 vCPUs (AMD EPYC, Intel Xeon)."]}